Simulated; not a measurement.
{"formula": "Cs2Np2ZrSe6", "space_group": "C2/m", "property": "refractive index and optical absorption", "method": {"name": "r²SCAN+rVV10 by independent particles, moved to HSE06's gap, without excitons, local fields, phonons or spin–orbit coupling", "program": "dft", "known_error": "We have no test on magnets, and in our tests on 54 other crystals with direct gaps over 1.2 eV, it missed the refractive index measured below the gap by 3% on average."}, "notes": ["Spin–orbit coupling, which is left out, splits a partly filled f shell, and may change the gap and this spectrum markedly.", "The onsets share the error of HSE06's gap. We have no test on such magnets, and in our tests on four magnetic dioxides of actinides HSE06 missed the measured gap by 0.3 eV on average.", "Coordinates of k are in the reciprocal axes of the conventional cell.", "The remaining notes are on the crystal's structure and ground state.", "A partly filled 5f shell has several states in r²SCAN, and a calculation can end in one that is up to 0.1 eV per atom above the lowest, with another gap and another ranking of the magnetic orders.", "The ground state's moments on neptunium are the spins alone, without the orbital moments that spin–orbit coupling brings. The real moments on neptunium, and their order, may be quite different, or they may vanish.", "r²SCAN puts the filled 5f levels of neptunium too high and the empty ones too low, so the real gap may be much wider than r²SCAN's.", "The ground state's two gaps alone don't show whether spin–orbit coupling has inverted the bands.", "With spin–orbit coupling a gap in r²SCAN+rVV10 is usually too narrow, unless the bands are inverted, so it needn't be nearer the real one than the gap without.", "r²SCAN+rVV10 can choose the wrong magnetic order, or give one to a crystal that really has none."], "caution": "Some of these results are doubtful; see the notes after them.", "structure": {"cell": {"a": 7.214, "b": 12.397, "c": 8.8, "beta": 106.37}, "sites": [["Cs", "4g", 0, 0.1711, 0], ["Np", "4h", 0, 0.3333, 0.5], ["Zr", "2c", 0, 0, 0.5], ["Se", "4i", 0.2482, 0, 0.3168], ["Se", "8j", 0.2207, 0.1556, 0.6845]], "relaxed_in": "r²SCAN+rVV10", "starting_structure": "a calculated one from the Alexandria database"}, "values": {"refractive_index_at_long_wavelengths": 2.6, "electronic_permittivity": 6.85, "refractive_index_at_589_nm": 2.04, "refractive_index_at_589_nm_by_polarisation": {"along b": 1.76, "along a": 1.99, "perpendicular to the ab plane": 2.37}, "birefringence_at_long_wavelengths": 0.593, "birefringence_at_589_nm": 0.604, "abbe_number": null, "onset_of_direct_absorption_at_1_per_μm_eV": 1.51, "onset_above_band_gap_eV": 0.46, "onset_of_direct_absorption_at_10_per_μm_eV": 1.68, "direct_absorption_at_589_nm_per_μm": 31, "efficiency_of_an_ideal_solar_cell_0.5_μm_thick_by_direct_absorption_percent": 19.6}, "ground_state": {"method": "r²SCAN+rVV10", "program": "dft", "energy_above_hull_meV_per_atom": null, "magnetic_order": "ferromagnetic", "kind_of_order_is_decided_in_this_method": false}, "notes_on_the_results": {"notes": ["Every transition is moved up by 0.80 eV, which makes the least direct gap 1.49 eV, as in HSE06. The band gap in HSE06 is 1.05 eV, and without phonons nothing is absorbed between the two.", "The transition across r²SCAN+rVV10's least direct gap, at the zone-boundary point k = (0, 1, 0), is weak: its Kane energy 2|p|²/m is 0.91 eV, as a mean over polarisations. The first transition at that point whose mean Kane energy is 1 eV or more lies 1.94 eV higher.", "Some polarisation reaches 1 per μm at 1.49 eV, and at 2.14 eV all of them do, a spread of 0.65 eV. The first polarisation lies along b and the last perpendicular to the ab plane, 90° apart.", "Up to 8 eV, the mean ε₂, smoothed by 0.1 eV, has peaks of 8.3 at 1.9 eV, 6.6 at 3.8 eV, 5.2 at 4.9 eV and 6.7 at 7.8 eV.", "Light of 589 nm lies above the direct gap, so the index there is the real part of a complex one, which we haven't tested and which can change fast with the wavelength. The mean index doesn't rise from 656 nm to 486, where it is 3.12 and 1.90, so it has no Abbe number.", "The mean indices, the absorption, its onsets and the efficiency are from n and k averaged over the three principal polarisations, whose permittivities are the eigenvalues of the complex tensor. The electronic permittivity is the mean of those eigenvalues in the static limit, and so needn't be the mean index squared. At 589 nm the three polarisations have indices of 1.76, 1.99 and 2.37, and coefficients 4πk/λ of 45, 48 and 0.82 per μm. The onsets that are given for single polarisations are for linear ones, which needn't be these. Where the polarisations differ much, a real film or powder can be far from their mean, depending on its grains' size and orientation. Strong transitions at lower photon energies push at least one polarisation's ε₁ near or below zero there. Local fields and those transitions' lifetimes would move and weaken that resonance, so the values at this wavelength are only rough.", "Sunlight (AM1.5G) offers 45.9 mA/cm² above the band gap of 1.05 eV, of which a film 500 nm thick on a mirror, with no reflection at its front, absorbs 28.6 by direct transitions. With only the radiative loss of a perfect absorber with that gap, a film's efficiency would be 19.6%. With so indirect a gap a real film also absorbs with a phonon's help, as silicon does, and could be far more efficient. That is as uncertain as the absorption near the edge.", "The shift exceeds the gap that it corrects, so the strength of the absorption near the edge is uncertain. Where that absorption is strong, the index is uncertain too, even at long wavelengths. In a magnet one shift for all transitions is crude, and those within an ion's own shell, which colour many such crystals, are missing. With Np, spin–orbit coupling could lower the edge by anything from almost nothing to about 1.2 eV, and no value from this spectrum is corrected for that. If p, d or f levels of Np form a band edge, spin–orbit coupling mixes them, which can brighten a weak or forbidden transition, though not one that parity forbids, and can shrink the spread between polarisations. r²SCAN+rVV10 misplaces the f levels of Np, so the transitions from or to them are unreliable.", "The remaining notes are on the crystal's structure and ground state.", "The magnetic order is undecided, since the lowest states are too close to rank with confidence.", "A run with spin–orbit coupling can settle in several states, so it was started both afresh and from the saved density of a run without the coupling. The start from the density gives the values with the coupling, since it ended 22 meV per Np atom below the fresh start, which had a gap of 0.21 eV. These starts can't rule out a still lower state. Each run that read the density was on the DFT code, and its time includes a repeat of the run that saved it."]}, "run_times": {"this_property": ["HSE06 single point with band energies, 2 runs (11 atoms, 3×3×3 k-mesh, bands at 8 k-points, spin-polarised): 8.4 to 31 min each on 16 vCPUs (Intel Xeon).", "PBEsol+U single point, with its SCF unconverged (11 atoms, 8 k-points, spin-polarised): 91 s on 4 vCPUs (Intel Xeon).", "PBEsol+U single point, 2 runs (11 atoms, 8 k-points, spin-polarised): 20 s to 3.4 min each on 4 vCPUs (Intel Xeon).", "PBEsol+U search for the lowest filling of the orbitals (11 atoms, 8 k-points, spin-polarised, light settings): 2.4 min on 4 vCPUs (Intel Xeon).", "r²SCAN+rVV10 single point with independent-particle optics, 2 runs (11 atoms, 100 k-points, spin-polarised): 48 s (1 k-point for the optics, 48 empty bands) and 14 min (94 empty bands, k·p interpolation between the k-points) on 16 vCPUs.", "Together these used 15 vCPU-hours."]}}